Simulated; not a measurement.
{"formula": "C6H2KN3O7", "space_group": "P2_1/m", "property": "effective masses", "method": {"name": "r²SCAN+rVV10 without spin–orbit coupling or phonons, as the bare bands' conductivity masses, averaged over each edge's carriers at 300 K", "program": "The DFT code and BoltzTraP2 26.3.1"}, "notes": ["A carrier's mass is the harmonic mean over directions.", "The distance to the next band is the least at one k-point, among the states within 0.1 eV of the edge.", "Coordinates of k are in the reciprocal axes of the conventional cell.", "The remaining notes are on the crystal's structure and ground state.", "The gap in r²SCAN+rVV10 is typically 20 to 30% too narrow, by our tests."], "caution": "Some of these results are doubtful; see the notes after them.", "structure": {"cell": {"a": 4.271, "b": 10.503, "c": 9.555, "beta": 100.42}, "sites": [["K", "2e", 0.0406, 0.25, 0.3589], ["C", "2e", 0.2482, 0.25, 0.9032], ["C", "2e", 0.5651, 0.25, 0.6635], ["C", "4f", 0.3314, 0.1342, 0.8488], ["C", "4f", 0.4911, 0.1342, 0.7365], ["O", "2e", 0.661, 0.25, 0.5491], ["O", "4f", 0.0049, 0.1468, 0.0662], ["O", "4f", 0.2099, 0.5073, 0.3854], ["O", "4f", 0.4549, 0.5841, 0.7266], ["N", "2e", 0.0769, 0.25, 0.0187], ["N", "4f", 0.4177, 0.512, 0.3117], ["H", "4f", 0.2728, 0.0452, 0.895]], "relaxed_in": "r²SCAN+rVV10", "starting_structure": "a measured one from the Crystallography Open Database"}, "values": {"electron_mass_mₑ": 6.4, "electron_masses_by_direction_mₑ": {"along b": 5.2, "at 14° from a": 5.5, "at 14° from the normal to the ab plane": 11}, "electron_density_of_states_mass_mₑ": 8.5, "effective_density_of_conduction_states_at_300_K_per_cm3": 6.2e+20, "conduction_bottom_at": "near k = (0.5, 0.28, −0.5)", "distance_to_the_next_conduction_band_eV": 0.0, "hole_mass_mₑ": 3.0, "hole_masses_by_direction_mₑ": {"at 3° from a": 1.2, "along b": 10, "at 3° from the normal to the ab plane": 18}, "hole_density_of_states_mass_mₑ": 4.4, "effective_density_of_valence_states_at_300_K_per_cm3": 2.3e+20, "valence_top_at": "zone-boundary point k = (0.5, 0, −0.5)", "distance_to_the_next_valence_band_eV": 0.0}, "ground_state": {"method": "r²SCAN+rVV10", "program": "dft", "energy_above_hull_meV_per_atom": 652, "magnetic_order": "none"}, "notes_on_the_results": {"notes": ["The conduction band comes within 0.02 eV of its bottom at the zone-boundary point k = (0.5, 0, −0.5) too.", "The remaining notes are on the crystal's structure and ground state.", "Its volume ends 7% smaller and its cell's c ends 7% shorter than in the measured structure from which it began."], "on_the_method": {"known_error": "We have no test on bands as narrow as its electrons', whose masses depend strongly on the functional, and whose real carriers often hop as small polarons, while in our tests the holes' masses of nine semiconductors were 13% off HSE06's."}}, "run_times": {"this_property": ["r²SCAN+rVV10 single point with band energies, 7 runs (38 atoms, 24 k-points): from 8 s (bands at 1 k-point) to 44 s (bands at 320 k-points) on 16 vCPUs (AMD EPYC), summing to 3.0 min.", "BoltzTraP2, band interpolation and Boltzmann transport (38 atoms, 8 bands, 549 irreducible k-points): 38 s on 4 vCPUs (Intel Xeon).", "Together these used 50 vCPU-minutes."]}}